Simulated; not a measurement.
{"formula": "Ti3AgC", "space_group": "Cmcm", "property": "relaxed structure and formation energy", "method": {"name": "r²SCAN", "program": "dft", "known_error": "On alloys and other crystals with few anions or none in our tests, it missed measured formation enthalpies by 0.05 eV per atom and volumes by 1.5% on average. Its competing phases and elements may have used any of our builds. Put on one zero, their energies agreed within 0.13 meV per atom in nine of ten, but about one magnetic run in fifty ended in another state."}, "notes": ["A learned potential took the relaxation's first steps, and DFT finished it. No distortion of lower symmetry was looked for, except any that an order of spins or orbitals brings, so the crystal may be unstable against one.", "The hull is built from a list of measured and predicted phases of these elements, in the same method. Most of those were relaxed by a learned potential and then loosely by DFT, which in a few left the potential's cell as it was.", "In our tests the cohesive energies of 22 transition metals missed by 0.4 eV per atom on average, and a compound carries its elements' errors in proportion.", "The states at the Fermi level are averaged over about 0.1 eV.", "A label such as Ti1 counts that element's sites, in the structure's order.", "The formation energy is relative to ω-Ti (lower in r²SCAN than its usual form), fcc Ag and graphite.", "Our list of phases has no other structure of this formula, so none was compared."], "values": {"formation_energy_eV_per_atom": -0.419, "energy_above_hull_meV_per_atom": 56, "cohesive_energy_eV_per_atom": 5.33, "band_gap_eV": 0.0, "states_at_fermi_level_per_eV_per_atom": 0.78, "unenhanced_sommerfeld_coefficient_mJ_per_K2_per_mol_of_atoms": 1.84, "density_g_per_cm3": 5.93, "volume_Å3_per_atom": 14.75, "magnetic_order": "none", "dimensions_of_bonding": 3, "is_polar": false, "nearest_neighbours_Å": {"Ti–C": 2.1, "Ti–Ag": 2.76}, "neighbours": {"Ti1": "2 C at 2.15 Å (156° apart), 3 Ag (2 at 2.80 and 1 at 3.33 Å) and 10 Ti (4 at 2.92 and 6 at 3.09 Å)", "Ti2": "2 C at 2.10 Å (95° apart), 3 Ag (2 at 2.76 and 1 at 2.89 Å) and 10 Ti at 2.83 to 3.43 Å", "Ag": "9 Ti (8 at 2.76 to 2.89 and 1 at 3.33 Å) and 2 Ag at 3.09 Å", "C": "6 Ti (4 at 2.10 and 2 at 2.15 Å) [CTi₆ octahedron, angles 85 to 95°]"}, "lowest_mixture_of_other_formulas": [{"formula": "Ti3C2", "space_group": "Fddd", "share_of_atoms": 0.5, "formation_energy_eV_per_atom": -0.903, "structure_is_from": "Alexandria"}, {"formula": "Ti2Ag", "space_group": "I4/mmm", "share_of_atoms": 0.3, "formation_energy_eV_per_atom": -0.043, "structure_is_from": "the Materials Project"}, {"formula": "TiAg", "space_group": "P4/nmm", "share_of_atoms": 0.2, "formation_energy_eV_per_atom": -0.054, "structure_is_from": "the Materials Project"}], "energy_above_that_mixture_meV_per_atom": 56}, "structure": {"cell": {"a": 3.091, "b": 11.326, "c": 8.426}, "sites": [["Ti", "4c", 0, 0.0394, 0.25], ["Ti", "8f", 0, 0.3803, 0.048], ["Ag", "4c", 0, 0.7454, 0.25], ["C", "4a", 0, 0, 0]], "relaxed_in": "r²SCAN", "before_relaxation": {"source": "a guess, made by putting other elements into a known structure and scaling its cell", "space_group": "Cmcm", "cell": {"a": 3.146, "b": 10.883, "c": 8.621}, "sites": [["Ti", "4c", 0, 0.0492, 0.25], ["Ti", "8f", 0, 0.3719, 0.0469], ["Ag", "4c", 0, 0.7514, 0.25], ["C", "4a", 0, 0, 0]]}}, "notes_on_the_results": {"notes": ["No lower state came from starting with parallel or opposed spins."]}, "run_times": {"relaxation_and_ground_state": ["The learned potential PET-MAD, first guess at the structure, which DFT may not use (10 atoms): 16 s on 4 vCPUs (Intel Xeon).", "r²SCAN single point, 8 runs (10 atoms): from 21 s (288 k-points, light settings) to 58 s (288 k-points, spin-polarised, light settings) on 4 vCPUs (Intel Xeon), summing to 5.2 min.", "r²SCAN single point, 3 runs (spin-polarised, light settings): from 6 s (10 atoms, 288 k-points) to 13 s (20 atoms, 144 k-points) on 16 vCPUs (AMD EPYC), summing to 31 s.", "r²SCAN relaxation (10 atoms, 288 k-points, 7 steps): 7 s on 16 vCPUs (AMD EPYC).", "r²SCAN single point with band energies (10 atoms, 320 k-points, bands at 286 k-points): 8 s on 16 vCPUs (AMD EPYC).", "Together these used 34 vCPU-minutes."]}}